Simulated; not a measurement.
{"title": "HCl turning OH into H₂O, with H₂O as the proton's relay, on hydroxylated bixbyite Y₂O₃(111), with 3.1 bridging OH per nm²", "sort": "an anion's removal by an acid", "process": "chemical etching, by neutral molecules or atoms in a vacuum, with no ions, light or solvent", "equation": "*Y + *OH + HCl(g) + H₂O(g) → *Y–Cl + H₂O(g) + H₂O(g)", "notation": "A star marks an atom that is bound to the rest of the solid, a dot a dangling bond, and (g) one molecule or atom in the gas.", "surface": "hydroxylated bixbyite Y₂O₃(111), with 3.1 bridging OH per nm².", "molecules": ["HCl, hydrogen chloride", "H₂O, water"], "series": [{"series": "A molecule parts over two of the surface's atoms (the proton's relay: H₂O; the surface: hydroxylated bixbyite Y₂O₃(111), with 3.1 bridging OH per nm²; the atoms to which its halves are drawn: Y and OH)", "what_changes": "the etchant", "here": "HCl"}, {"series": "A molecule parts over two of the surface's atoms (the etchant: HCl; the surface: hydroxylated bixbyite Y₂O₃(111), with 3.1 bridging OH per nm²; the atoms to which its halves are drawn: Y and OH)", "what_changes": "the proton's relay", "here": "H₂O"}, {"series": "A molecule parts over two of the surface's atoms (the etchant: HCl; the proton's relay: H₂O; the atoms to which its halves are drawn: a cation and OH)", "what_changes": "the surface and its site", "here": "hydroxylated bixbyite Y₂O₃(111), with 3.1 bridging OH per nm²; Y and OH"}], "method": {"slab": "The slab was cut from the bulk crystal, with 3 trilayers, of which the lowest is held. Water was split on it, at places that were sought with the learned potential PET-MAD and ranked in r²SCAN+rVV10. Its back has the same ending, which is held too. For this record DFT relaxed all but the 49 held atoms of the slab's 138 (Y₄₈H₁₂O₇₈), in a periodic cell of 14.97 by 14.97 Å at 120° (1.94 nm²) that is 27.5 Å high.", "dft": "Plane-wave PAW DFT, with a cutoff of 540 eV (around which the plane waves fade out), the Γ point alone, Gaussian smearing of 0.01 eV and a dipole correction. Each gas is one molecule in a box, at the same cutoff. Structures were converged on r²SCAN+rVV10's own forces, to 0.03 eV/Å unless a doubt says otherwise, by our optimiser, in which a learned potential only chooses the next point. Each energy is then a single point with a search for lower electronic states, magnetic ones included. The values in HSE06-D3(BJ), rev-vdW-DF2, RPBE and ωB97M-V are such single points on r²SCAN+rVV10's structures, and not those methods' own minima or saddles. RPBE has no dispersion term, so can put a state that dispersion binds, as it does a large adsorbed molecule, far too high.", "search": "Paths were searched with the potential PET-MAD (PET-MAD-S 1.6, learned from r²SCAN without spin), with D3(BJ) added. From 8 choices of reacting atoms it relaxed 336 poses with the bonds half made, tried to climb from 56 of them to saddles, and drove the bonds from 30 other starts, and found 17 paths, repeats included. 4 of the lowest paths were then tried in DFT. The record gives one that runs downhill from the gas if there is one, and otherwise the lowest, preferring those without side reactions. Each saddle has a negative curvature in DFT, and was followed down on both sides. A lower path, or another reaction altogether, may exist. Any barrier between the gas and the path's start wasn't searched for in DFT. Beside those counts, a second search from 40 new starts, with another learned potential, offered DFT no further path. The lowest product was also sought by a second search, from new starts. DFT also relaxed 2 adsorbed forms that an earlier search had met on this surface, for this step or another. That gave the adsorbed complex.", "zero_point_terms": "They are harmonic, from the vibrations of 10 atoms at and around the reacting bonds, with all the others held.", "warnings": "The optimiser's points go through the program's interface for dynamics, which can warn of a trajectory's energy whenever the search jumps to an unrelated structure. A real change of electronic state at a given structure shows against its single point, and is then listed as a doubt."}, "known_errors": ["This sort of step hasn't been checked against measurements. Where 17 saddles from the same search were set against experiments, mostly for small molecules on silicon and metals, r²SCAN+rVV10's energy from the gas was off by 0.38 eV on average (70% of their mean size), and too low in 16.", "In a random 44 steps with a whole barrier, a harder search from another seed moved that by a mean 0.04 eV (3%), and lowered no highest saddle by over 0.05 eV, but in two it found only a barrier 0.3 or 0.5 eV (5 or 48%) higher. Of eight with a partial or stray path, it lowered one by 1.05 eV (75% of those barriers' mean). Of 11 with no barrier, it gave a saddle in one. ", "Energies are electronic ones, extrapolated to no smearing, with no zero-point, thermal or entropy terms and no spin–orbit coupling. They hold for this slab and coverage, and the slab's size wasn't varied for this case."], "doubts": ["Some of these results are doubtful; see the notes after them."], "reacting_bonds": {"mechanism_searched": "The molecule's Cl goes to Y. Its H goes to OH, which leaves as H₂O. The proton goes by way of H₂O, which takes it and gives up one of its own.", "site_and_mechanism": "over two bonded atoms", "bonds_to_form": ["Y109–Cl139", "O141–H140", "O130–H142"], "bonds_to_break": ["Cl139–H140", "O141–H142"], "bonds_free_to_break_or_stay": ["O130–Y104", "O130–Y109", "O130–Y117"]}, "outcome": "One saddle was found on the path. The step's largest rise is from the path's end to the products apart.", "values": [{"quantity": "barrier", "definition": "The energy of the saddle less that of the adsorbed complex. The path itself starts 0.12 eV above the latter, and no barrier between those two was calculated.", "eV": {"r²SCAN+rVV10": 0.19, "HSE06-D3(BJ)": 0.23, "rev-vdW-DF2": 0.2, "RPBE": 0.26, "ωB97M-V": 0.36}, "agreement": "The slab's 4 methods with dispersion span 0.17 eV, or 89% of r²SCAN+rVV10's value.", "zero_point_term_to_add_eV": {"r²SCAN+rVV10": -0.09}}, {"quantity": "saddle's energy from the gas", "definition": "The energy of the saddle less that of the reactants apart. It's negative where the saddle lies below the gas's level.", "eV": {"r²SCAN+rVV10": -1.02, "HSE06-D3(BJ)": -0.97, "rev-vdW-DF2": -0.84, "RPBE": -0.06, "ωB97M-V": -0.72}, "agreement": "The slab's 4 methods with dispersion agree on the sign, and span 0.30 eV, or 29% of r²SCAN+rVV10's value. RPBE, without dispersion, has the same sign as r²SCAN+rVV10.", "zero_point_term_to_add_eV": {"r²SCAN+rVV10": 0.07}}, {"quantity": "reverse barrier", "definition": "The energy of the saddle less that of the path's end.", "eV": {"r²SCAN+rVV10": 1.8, "HSE06-D3(BJ)": 1.89, "rev-vdW-DF2": 1.65, "RPBE": 1.58, "ωB97M-V": 1.99}, "agreement": "The slab's 4 methods with dispersion span 0.34 eV, or 19% of r²SCAN+rVV10's value.", "zero_point_term_to_add_eV": {"r²SCAN+rVV10": -0.17}}, {"quantity": "largest rise", "definition": "Each method's own largest rise from one state to a later one, between the reactants and the products, among the states that it calculated. In r²SCAN+rVV10 it's from the path's end to the products apart.", "eV": {"r²SCAN+rVV10": 1.72, "HSE06-D3(BJ)": 1.62, "rev-vdW-DF2": 1.5, "RPBE": 0.7, "ωB97M-V": 1.6}, "agreement": "The slab's 4 methods with dispersion span 0.22 eV, or 13% of r²SCAN+rVV10's value.", "zero_point_term_to_add_eV": {"r²SCAN+rVV10": -0.17}}, {"quantity": "adsorption energy", "definition": "The energy of the adsorbed complex less that of the reactants apart. It's negative where the gas binds, before it reacts. Only places near the reacting sites were searched.", "eV": {"rev-vdW-DF2": -1.05, "RPBE": -0.32, "ωB97M-V": -1.09}, "zero_point_term_to_add_eV": {"r²SCAN+rVV10": 0.16}}, {"quantity": "reaction energy", "definition": "The energy of the products apart less that of the reactants apart. It's negative where the step releases energy. The surface after was relaxed from this path's end, and may not be in its lowest form.", "eV": {"r²SCAN+rVV10": -1.1, "HSE06-D3(BJ)": -1.24, "rev-vdW-DF2": -0.99, "RPBE": -0.94, "ωB97M-V": -1.11}, "agreement": "The slab's 4 methods with dispersion agree on the sign, and span 0.25 eV, or 23% of r²SCAN+rVV10's value. RPBE, without dispersion, has the same sign as r²SCAN+rVV10.", "zero_point_term_to_add_eV": {"r²SCAN+rVV10": 0.08}}, {"quantity": "reaction energy before anything leaves", "definition": "The energy of the path's end less that of the reactants apart.", "eV": {"r²SCAN+rVV10": -2.82, "HSE06-D3(BJ)": -2.86, "rev-vdW-DF2": -2.49, "RPBE": -1.64, "ωB97M-V": -2.71}, "agreement": "The slab's 4 methods with dispersion agree on the sign, and span 0.37 eV, or 13% of r²SCAN+rVV10's value. RPBE, without dispersion, has the same sign as r²SCAN+rVV10.", "zero_point_term_to_add_eV": {"r²SCAN+rVV10": 0.25}}, {"quantity": "desorption energy of what leaves", "definition": "The energy of the products apart less that of the path's end. It includes the surface's relaxation afterwards, and no barrier to it was searched for.", "eV": {"r²SCAN+rVV10": 1.72, "HSE06-D3(BJ)": 1.62, "rev-vdW-DF2": 1.5, "RPBE": 0.7, "ωB97M-V": 1.6}, "agreement": "The slab's 4 methods with dispersion agree on the sign, and span 0.22 eV, or 13% of r²SCAN+rVV10's value. RPBE, without dispersion, has the same sign as r²SCAN+rVV10.", "zero_point_term_to_add_eV": {"r²SCAN+rVV10": -0.17}}], "rate_constants": {"about": "log₁₀ of rates in s⁻¹ over one saddle at one site, by harmonic transition-state theory. Each takes its method's energies, and r²SCAN+rVV10's quantum vibrations of the atoms that the zero-point terms cover, with those under 50 cm⁻¹ raised to that. The spread is that of the methods with dispersion. It isn't the whole error, since tunnelling, other paths, anharmonic motion and the other atoms' entropy are left out. None is given where a barrier is too low for the theory, or from a molecule that the method binds by under 3kT. They haven't been checked against measurements, and aren't rates of growth or etching.", "tables": [{"of": "From the adsorbed complex over the saddle. The molecule can desorb instead, so this doesn't rank gases by how readily they react. Another stretch of the step rises by more than this barrier, so the whole step can be slower.", "rates": [{"celsius": 25, "log10_per_second": {"r²SCAN+rVV10": 10.7, "HSE06-D3(BJ)": 10.0, "rev-vdW-DF2": 10.5, "RPBE": 9.5, "ωB97M-V": 7.7}, "spread_in_decades": 3.0}, {"celsius": 250, "log10_per_second": {"r²SCAN+rVV10": 11.4, "HSE06-D3(BJ)": 10.9, "rev-vdW-DF2": 11.2, "RPBE": 10.7, "ωB97M-V": 9.7}, "spread_in_decades": 1.7}, {"celsius": 600, "log10_per_second": {"r²SCAN+rVV10": 11.7, "HSE06-D3(BJ)": 11.5, "rev-vdW-DF2": 11.6, "RPBE": null, "ωB97M-V": 10.7}, "spread_in_decades": 1.0}]}, {"of": "Backwards from the path's end over the saddle. The molecule can desorb instead, so this doesn't rank gases by how readily they react.", "rates": [{"celsius": 25, "log10_per_second": {"r²SCAN+rVV10": -14.7, "HSE06-D3(BJ)": -16.3, "rev-vdW-DF2": -12.3, "RPBE": -11.1, "ωB97M-V": -17.9}, "spread_in_decades": 5.6}, {"celsius": 250, "log10_per_second": {"r²SCAN+rVV10": -2.9, "HSE06-D3(BJ)": -3.8, "rev-vdW-DF2": -1.5, "RPBE": -0.8, "ωB97M-V": -4.7}, "spread_in_decades": 3.2}, {"celsius": 600, "log10_per_second": {"r²SCAN+rVV10": 3.4, "HSE06-D3(BJ)": 2.8, "rev-vdW-DF2": 4.2, "RPBE": 4.6, "ωB97M-V": 2.3}, "spread_in_decades": 1.9}]}]}, "notes": ["A separate search over sites and conformers found no product of this equation alone that lies more than 0.05 eV below this path's.", "In the potential, 4 of the 17 paths that were found reached the product with no saddle."], "states": {"about": "All of these are r²SCAN+rVV10's, unless a key names another method. An atom's number is its place in the cell, and a bonded neighbour is any atom within about 1.3 times the sum of the covalent radii, which at a saddle can be a mere contact. Energies count from the surface before the step, with any arriving gas far away. An imaginary wavenumber is from DFT's curvature along a direction that the optimiser's model gave, so its size is a lower limit. Stiff vibrations are the harmonic ones above 1300 cm⁻¹, of the atoms around the reacting bonds alone. A slab's gap and edges are those of the whole thin slab at its k-points, surface states and underside included, so they aren't the material's own. Where a molecule has no bound empty level, its LUMO is a state of its box. The dipole is the whole cell's, and is positive where its positive end is on top.", "in_order": [{"state": "the surface before the step", "is": "a minimum", "lengths_Å": {"O130–Y104": 2.8, "O130–Y109": 2.5, "O130–Y117": 2.41}, "stiff_vibrations_per_cm": [3837], "bonded_neighbours_Å": {"Y104": "O100 2.23, O80 2.25, O122 2.25, O94 2.26, O101 2.28, O130 2.80", "Y109": "O121 2.22, O84 2.27, O120 2.31, O98 2.31, O100 2.33, O130 2.50", "Y117": "O98 2.15, O124 2.23, O94 2.23, O92 2.34, O130 2.41, O128 2.47", "O130": "H136 0.96, Y117 2.41, Y109 2.50, Y104 2.80"}, "bader_charges_e": {"Y104": 2.21, "Y109": 2.24, "Y117": 2.24, "O130": -1.35}, "gap_eV": {"r²SCAN+rVV10": 3.87, "HSE06-D3(BJ)": 4.67}, "band_edges_from_the_vacuum_eV": {"r²SCAN+rVV10": {"highest_filled": -5.13, "lowest_empty": -1.26}, "HSE06-D3(BJ)": {"highest_filled": -5.8, "lowest_empty": -1.14}}, "dipole_e_Å": 0.03}, {"state": "the first arriving gas", "is": "a molecule of HCl", "lengths_Å": {"Cl139–H140": 1.28}, "stiff_vibrations_per_cm": [2974], "bonded_neighbours_Å": {"Cl139": "H140 1.28", "H140": "Cl139 1.28"}, "bader_charges_e": {"Cl139": -0.29, "H140": 0.29}, "homo_lumo_gap_eV": {"r²SCAN+rVV10": 7.77, "HSE06-D3(BJ)": 8.29}}, {"state": "the second arriving gas", "is": "a molecule of H₂O", "lengths_Å": {"O141–H142": 0.96}, "stiff_vibrations_per_cm": [1642, 3811, 3913], "bonded_neighbours_Å": {"O141": "H142 0.96, H143 0.96", "H142": "O141 0.96"}, "bader_charges_e": {"O141": -1.13, "H142": 0.57}, "homo_lumo_gap_eV": {"r²SCAN+rVV10": 7.22, "HSE06-D3(BJ)": 7.97}}, {"state": "the adsorbed complex", "is": "a minimum off the path, the lowest that was found with the gas whole, which may lie at another site", "lengths_Å": {"O141–H140": 1.78, "Cl139–H140": 1.32, "O141–H142": 1.01, "O141–Y114": 2.56, "Cl139–Y113": 3.25}, "stiff_vibrations_per_cm": [1657, 2460, 2913, 3782, 3828], "bonded_neighbours_Å": {"Y113": "O120 2.20, O125 2.21, O89 2.21, O119 2.22, O96 2.44, Cl139 3.25", "Y114": "O88 2.21, O120 2.22, O124 2.22, O118 2.24, O98 2.45, O141 2.56", "Cl139": "H140 1.32, Y113 3.25", "H140": "Cl139 1.32", "O141": "H143 0.97, H142 1.01, Y114 2.56", "H142": "O141 1.01"}, "bader_charges_e": {"Y113": 2.19, "Y114": 2.21, "Cl139": -0.45, "H140": 0.41, "O141": -1.25, "H142": 0.63, "sum over the atoms from the gas": -0.06}, "gap_eV": {"r²SCAN+rVV10": 3.83, "HSE06-D3(BJ)": 4.63}, "dipole_e_Å": -0.1, "other_bonds_since_the_reactants": "Y113–Cl139 and Y114–O141 formed"}, {"state": "the path's start", "is": "a minimum", "energy_eV": -1.09, "lengths_Å": {"Y109–Cl139": 3.64, "O141–H140": 1.83, "O130–H142": 1.67, "Cl139–H140": 1.31, "O141–H142": 1.01, "O130–Y104": 3.56, "O130–Y109": 2.49, "O130–Y117": 2.41}, "other_bonds_since_the_reactants": "Y114–O141 formed"}, {"state": "the saddle", "is": "a saddle", "energy_eV": -1.02, "lengths_Å": {"Y109–Cl139": 3.3, "O141–H140": 1.38, "O130–H142": 1.3, "Cl139–H140": 1.43, "O141–H142": 1.14, "O130–Y104": 3.7, "O130–Y109": 2.72, "O130–Y117": 2.4}, "angles_deg": {"H140–Cl139–Y109": 78, "O130–Y109–Cl139": 66, "Cl139–H140–O141": 163, "H142–O141–H140": 90, "O141–H142–O130": 171, "Y104–O130–H142": 167, "Y109–O130–H142": 91, "Y117–O130–H142": 98}, "imaginary_wavenumber_per_cm": 529, "stiff_vibrations_per_cm": [1486, 1593, 1650, 3807, 3828], "bonded_neighbours_Å": {"Y104": "O80 2.20, O101 2.21, O100 2.22, O122 2.24, O94 2.26", "Y109": "O121 2.19, O120 2.25, O84 2.29, O98 2.34, O100 2.36, O130 2.72", "Y117": "O98 2.15, O124 2.21, O94 2.25, O92 2.29, O130 2.40, O128 2.46", "O130": "H136 0.96, Y117 2.40, Y109 2.72", "Cl139": "H140 1.43", "H140": "Cl139 1.43", "O141": "H143 0.96, H142 1.14, Y114 2.58", "H142": "O141 1.14"}, "bader_charges_e": {"Y104": 2.18, "Y109": 2.24, "Y117": 2.23, "O130": -1.31, "Cl139": -0.6, "H140": 0.49, "O141": -1.22, "H142": 0.63}, "gap_eV": {"r²SCAN+rVV10": 3.85, "HSE06-D3(BJ)": 4.64}, "dipole_e_Å": -0.18, "other_bonds_since_the_reactants": "Y114–O141 formed"}, {"state": "the path's end", "is": "a minimum", "energy_eV": -2.82, "lengths_Å": {"Y109–Cl139": 2.91, "O141–H140": 1.02, "O130–H142": 1.01, "Cl139–H140": 3.88, "O141–H142": 2.86, "O130–Y104": 5.47, "O130–Y109": 5.0, "O130–Y117": 2.51}, "stiff_vibrations_per_cm": [1594, 1623, 2781, 2909, 3792, 3844], "bonded_neighbours_Å": {"Y104": "O122 2.25, O101 2.25, O80 2.26, O100 2.26, O94 2.27, Cl139 2.94", "Y109": "O121 2.18, O84 2.24, O120 2.32, O98 2.32, O100 2.32, Cl139 2.91", "Y117": "O98 2.18, O94 2.23, O92 2.30, O124 2.31, O128 2.45, O130 2.51, Cl139 2.94", "O130": "H136 0.96, H142 1.01, Y117 2.51", "Cl139": "Y109 2.91, Y104 2.94, Y117 2.94", "H140": "O141 1.02", "O141": "H143 0.96, H140 1.02, Y114 2.52", "H142": "O130 1.01"}, "bader_charges_e": {"Y104": 2.2, "Y109": 2.22, "Y117": 2.23, "O130": -1.26, "Cl139": -0.82, "H140": 0.62, "O141": -1.25, "H142": 0.63}, "gap_eV": {"r²SCAN+rVV10": 3.94, "HSE06-D3(BJ)": 4.73}, "dipole_e_Å": -0.29, "other_bonds_since_the_reactants": "Y104–Cl139, Y114–O141 and Y117–Cl139 formed"}, {"state": "the surface after the step", "is": "a minimum", "lengths_Å": {"Y109–Cl139": 2.95}, "bonded_neighbours_Å": {"Y104": "O122 2.24, O100 2.25, O80 2.25, O101 2.25, O94 2.27, Cl139 3.06", "Y109": "O121 2.19, O84 2.25, O120 2.29, O98 2.32, O100 2.34, Cl139 2.95", "Y117": "O98 2.16, O124 2.22, O94 2.24, O92 2.28, O128 2.45, Cl139 2.83", "Cl139": "Y117 2.83, Y109 2.95, Y104 3.06"}, "bader_charges_e": {"Y104": 2.2, "Y109": 2.22, "Y117": 2.22, "Cl139": -0.83}, "gap_eV": {"r²SCAN+rVV10": 3.93, "HSE06-D3(BJ)": 4.72}, "band_edges_from_the_vacuum_eV": {"r²SCAN+rVV10": {"highest_filled": -5.48, "lowest_empty": -1.55}, "HSE06-D3(BJ)": {"highest_filled": -6.16, "lowest_empty": -1.44}}, "dipole_e_Å": -0.34, "other_bonds_since_the_reactants": "Y104–Cl139 and Y117–Cl139 formed"}, {"state": "the first leaving gas", "is": "a molecule of H₂O", "lengths_Å": {"O130–H142": 0.96}, "stiff_vibrations_per_cm": [1642, 3810, 3912], "bonded_neighbours_Å": {"O130": "H136 0.96, H142 0.96", "H142": "O130 0.96"}, "bader_charges_e": {"O130": -1.13, "H142": 0.57}, "homo_lumo_gap_eV": {"r²SCAN+rVV10": 7.22, "HSE06-D3(BJ)": 7.97}}, {"state": "the second leaving gas", "is": "a molecule of H₂O", "lengths_Å": {"O141–H140": 0.96}, "stiff_vibrations_per_cm": [1642, 3810, 3913], "bonded_neighbours_Å": {"H140": "O141 0.96", "O141": "H140 0.96, H143 0.96"}, "bader_charges_e": {"H140": 0.57, "O141": -1.14}, "homo_lumo_gap_eV": {"r²SCAN+rVV10": 7.22, "HSE06-D3(BJ)": 7.97}}]}, "structures": {"about": "Positions in Å of the reacting groups and the atoms that hold them, with the vacuum along +z. The minima and saddles are r²SCAN+rVV10's. The slab is periodic in its plane, so two bonded atoms may be printed a cell apart.", "the path's start": "O80 -0.24 6.50 11.88; O84 3.94 6.70 12.19; O92 1.63 1.10 13.34; O94 0.28 4.17 13.57; O98 3.44 4.27 13.59; O100 1.62 7.40 13.94; O101 -1.88 7.82 13.82; Y104 -0.29 6.30 14.08; Y109 3.71 6.43 14.45; Y114 5.46 3.34 14.59; Y117 1.96 3.05 14.55; O120 5.75 5.52 14.79; O121 4.02 8.58 14.84; O122 -2.09 5.21 14.87; O124 3.80 1.91 15.09; O128 -0.05 2.04 15.56; O130 2.40 4.94 15.97; H136 2.00 5.28 16.78; Cl139 4.81 6.69 17.91; H140 4.98 5.41 17.73; O141 4.59 3.79 16.97; H142 3.74 4.21 16.65; H143 4.35 2.86 17.09", "the saddle": "O80 -0.23 6.51 11.88; O84 3.95 6.71 12.20; O92 1.62 1.08 13.32; O94 0.28 4.17 13.57; O98 3.42 4.30 13.62; O100 1.63 7.38 13.97; O101 -1.89 7.82 13.82; Y104 -0.30 6.30 14.07; Y109 3.74 6.45 14.47; Y114 5.45 3.33 14.61; Y117 1.95 3.01 14.52; O120 5.77 5.52 14.75; O121 4.03 8.60 14.80; O122 -2.09 5.21 14.88; O124 3.80 1.91 15.04; O128 -0.05 2.03 15.55; O130 2.38 4.76 16.10; H136 1.95 5.14 16.87; Cl139 4.54 6.72 17.66; H140 4.71 5.32 17.41; O141 4.56 4.03 16.92; H142 3.50 4.30 16.58; H143 4.48 3.33 17.57", "the path's end": "O80 -0.23 6.49 11.90; O84 3.95 6.70 12.20; O92 1.65 1.10 13.35; O94 0.30 4.14 13.56; O98 3.43 4.31 13.70; O100 1.65 7.47 13.84; O101 -1.85 7.81 13.85; Y104 -0.24 6.26 14.15; Y109 3.68 6.50 14.41; Y114 5.46 3.31 14.60; Y117 1.92 3.01 14.60; O120 5.73 5.58 14.98; O121 4.02 8.61 14.87; O122 -2.09 5.20 14.84; O124 3.89 1.88 15.03; O128 -0.12 2.00 15.51; O130 2.41 2.42 17.00; H136 2.68 3.21 17.48; Cl139 1.67 5.45 16.23; H140 5.51 4.92 16.44; O141 5.22 4.11 16.98; H142 3.23 2.11 16.50; H143 5.93 3.88 17.58"}, "notes_on_the_results": {"doubts": ["Another proposed path, which might be lower, came to nothing in DFT. A fragment took another site first.", "One of the adsorbed forms that were tried reacted as DFT relaxed it, by this step or another, so there may be a way with no barrier.", "In the adsorbed complex, from which the barrier counts, the gas is bonded to Y114 and not to the reacting site."]}, "run_times": ["search for the step's paths with the learned potential PET-MAD and D3(BJ), 2 runs (143 atoms): 6,953 to 10,130 s each on 16 vCPUs (AMD EPYC, Intel Xeon).", "starts for a second search with the learned potential PET-MAD and D3(BJ), 2 runs (143 atoms): 334 to 537 s each on 8 vCPUs (AMD EPYC).", "searches for saddles and their ends with a learned potential, and not DFT, 2 runs (143 atoms): 121 to 164 s each on one shared H100.", "r²SCAN+rVV10 relaxation, with the learned potential PET-MAD choosing the steps, 14 runs (137 to 143 atoms): 62 to 1,064 s each on 16 vCPUs (AMD EPYC, AMD EPYC 9755, Intel Xeon, Intel Xeon 6975P-C).", "r²SCAN+rVV10 single point, with a search for lower electronic states, 17 runs (137 to 143 atoms): 126 to 413 s each on 16 vCPUs (AMD EPYC, AMD EPYC 9755, Intel Xeon, Intel Xeon 6975P-C).", "r²SCAN+rVV10 relaxation of a molecule in the DFT code, with the learned potential PET-MAD choosing the steps, 6 runs (2 to 3 atoms): 9 to 47 s each on 8 vCPUs (AMD EPYC, AMD EPYC 9755, Intel Xeon).", "r²SCAN+rVV10 single point of a molecule in the DFT code, with a search for lower electronic states, 6 runs (2 to 3 atoms): 13 to 60 s each on 8 vCPUs (AMD EPYC, AMD EPYC 9755, Intel Xeon).", "r²SCAN+rVV10 search for saddles and their ends in the DFT code, with the learned potential PET-MAD choosing the steps, 2 runs (143 atoms): 2,942 to 16,790 s each on 16 vCPUs (AMD EPYC, Intel Xeon).", "search for the lowest product with the learned potential PET-MAD and D3(BJ), 2 runs (140 to 143 atoms): 305 to 350 s each on 16 vCPUs (AMD EPYC).", "first guesses at the step's saddles with the learned potential PET-MAD and D3(BJ) (140 atoms): 576 s on 16 vCPUs (AMD EPYC).", "relaxations with a learned potential, and not DFT (137 atoms): 21 s on one shared H100.", "checks of the proposed structures with the learned potential PET-MAD and D3(BJ) (140 atoms): 56 s on 8 vCPUs (Intel Xeon).", "relaxations with the learned potential PET-MAD and D3(BJ) (137 atoms): 55 s on 8 vCPUs (Intel Xeon).", "rev-vdW-DF2 single point of a molecule in the DFT code, with a search for lower electronic states, 6 runs (2 to 3 atoms): 9 to 16 s each on 8 vCPUs (AMD EPYC, AMD EPYC 9755).", "RPBE single point of a molecule in the DFT code, with a search for lower electronic states, 6 runs (2 to 3 atoms): 6 to 12 s each on 8 vCPUs (AMD EPYC, AMD EPYC 9755).", "HSE06-D3(BJ) single point of a molecule in the DFT code, with a search for lower electronic states, 6 runs (2 to 3 atoms): 11 to 19 s each on 8 vCPUs (AMD EPYC, AMD EPYC 9755).", "ωB97M-V single point of a molecule in the DFT code, with a search for lower electronic states, 6 runs (2 to 3 atoms): 30 to 69 s each on 8 vCPUs (AMD EPYC, AMD EPYC 9755).", "rev-vdW-DF2 single point, with a search for lower electronic states, 3 runs (137 to 143 atoms): 91 to 113 s each on 16 vCPUs (Intel Xeon, Intel Xeon 6975P-C).", "RPBE single point, with a search for lower electronic states, 3 runs (137 to 143 atoms): 66 to 98 s each on 16 vCPUs (AMD EPYC 9755, Intel Xeon).", "HSE06-D3(BJ) single point, with a search for lower electronic states, 3 runs (137 to 143 atoms): 29 to 32 s each on one H100.", "ωB97M-V single point, with a search for lower electronic states, 3 runs (137 to 143 atoms): 50 to 66 s each on one H100.", "r²SCAN+rVV10 force constants by finite differences in the DFT code, 8 runs (137 to 143 atoms): 310 to 1,553 s each on 16 vCPUs (AMD EPYC, AMD EPYC 9755, Intel Xeon, Intel Xeon 6975P-C).", "r²SCAN+rVV10 force constants by finite differences in the DFT code, 6 runs (2 to 3 atoms): 27 to 58 s each on 8 vCPUs (AMD EPYC, AMD EPYC 9755).", "rev-vdW-DF2 single points on 4 structures in the DFT code, with a search for lower electronic states (143 atoms): 537 s on 16 vCPUs (AMD EPYC 9755).", "RPBE single points on 4 structures in the DFT code, with a search for lower electronic states (143 atoms): 378 s on 16 vCPUs (AMD EPYC 9755).", "HSE06-D3(BJ) single points on 4 structures in the DFT code, with a search for lower electronic states (143 atoms): 94 s on one H100.", "ωB97M-V single points on 4 structures in the DFT code, with a search for lower electronic states (143 atoms): 221 s on one H100."]}